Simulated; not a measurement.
{"formula": "Ba6SrZr(BO3)6", "space_group": "R-3", "property": "Seebeck coefficient against doping and temperature", "of": {"carriers": "electrons"}, "method": {"name": "Boltzmann equation at a constant relaxation time, on r²SCAN's bands with spin–orbit coupling", "program": "The DFT code and BoltzTraP2 26.3.1", "known_error": "In our only tests with gaps over 1 eV in r²SCAN, on three oxides and TiCoSb, whose gaps reach 2.2 eV, it fell short of all 14 measured coefficients, typically by a third."}, "notes": ["BoltzTraP2 interpolated the bands from 42 k-points that symmetry leaves distinct, and misses further points near the edges by about 3 meV.", "Each mass is that of one parabolic band with as many electrons and the same conductivity or Seebeck coefficient.", "The values without an axis are for grains of all orientations side by side.", "While one sign of carrier conducts, the coefficient depends on how the relaxation time changes with energy, and not on its length. The second set of values has scattering in proportion to the density of states, which in doped crystals missed measurements by more, nearly always falling short, and sometimes had the wrong sign.", "The highest power factor is sought among the dopings of 10¹⁷ to 10²¹ per cm³ that give the coefficient the carriers' own sign, and leave the Fermi level within 0.5 eV of the gap.", "Doping only moves the Fermi level in the static crystal's bands, which is crude at 10²¹ per cm³. Phonon drag and polarons are left out, and whether the crystal can be so doped or so heated isn't calculated.", "The remaining notes are on the crystal's structure and ground state.", "The gap in r²SCAN is typically 20 to 30% too narrow, by our tests."], "caution": "Some of these results are doubtful; see the notes after them.", "structure": {"cell": {"a": 12.982, "c": 9.627}, "sites": [["Ba", "18f", 0.0371, 0.4678, 0.3092], ["Sr", "3a", 0, 0, 0], ["Zr", "3b", 0, 0, 0.5], ["B", "18f", 0.0596, 0.1925, 0.2433], ["O", "18f", 0.0092, 0.2575, 0.1995], ["O", "18f", 0.0377, 0.8692, 0.1605], ["O", "18f", 0.0423, 0.1517, 0.3822]], "relaxed_in": "r²SCAN", "starting_structure": "a calculated one from the Materials Cloud three-dimensional crystals database, as copied in the data set Massive Atomic Diversity"}, "values": {"net_doping_per_cm3": [1e+18, 1e+19, 1e+20, 1e+21], "seebeck_coefficient_microvolt_per_K": {"300 K": [-723, -525, -328, -142], "600 K": [-783, -584, -386, -186], "900 K": [-799, -601, -402, -200]}, "seebeck_coefficient_with_scattering_by_density_of_states_microvolt_per_K": {"300 K": [-633, -435, -238, -53], "600 K": [-731, -533, -335, -138], "900 K": [-767, -569, -370, -170]}, "seebeck_coefficient_by_axis_microvolt_per_K": {"a": {"300 K": [-719, -520, -324, -139], "600 K": [-782, -583, -385, -185], "900 K": [-799, -601, -402, -200]}, "c": {"300 K": [-730, -532, -335, -146], "600 K": [-784, -586, -387, -186], "900 K": [-800, -601, -402, -199]}}, "conductivity_over_relaxation_time_1e18_per_ohm_m_s": {"300 K": [0.0011, 0.011, 0.11, 0.81], "600 K": [0.00048, 0.0048, 0.047, 0.41], "900 K": [0.00031, 0.0031, 0.031, 0.28]}, "conductivity_over_relaxation_time_by_axis_1e18_per_ohm_m_s": {"a": {"300 K": [0.0011, 0.011, 0.1, 0.73], "600 K": [0.00044, 0.0044, 0.043, 0.37], "900 K": [0.00028, 0.0028, 0.028, 0.25]}, "c": {"300 K": [0.0013, 0.013, 0.13, 0.95], "600 K": [0.00057, 0.0057, 0.056, 0.49], "900 K": [0.00037, 0.0037, 0.036, 0.33]}}, "fermi_level_above_the_conduction_band_bottom_eV": {"300 K": [-0.17, -0.11, -0.05, 0.02], "600 K": [-0.4, -0.28, -0.16, -0.04], "900 K": [-0.64, -0.46, -0.28, -0.1]}, "conductivity_mass_in_electron_masses": {"300 K": [25, 25, 26, 35], "600 K": [59, 59, 59, 68], "900 K": [91, 91, 92, 100]}, "seebeck_mass_in_electron_masses": {"300 K": [5.9, 5.9, 5.9, 5.6], "600 K": [4.7, 4.7, 4.7, 4.2], "900 K": [3.6, 3.6, 3.5, 3.2]}, "highest_power_factor_over_relaxation_time_1e10_W_per_m_K2_s": {"300 K": 1.8, "600 K": 1.4, "900 K": 1.1}, "doping_at_that_power_factor_per_cm3": {"300 K": 5e+20, "600 K": 8e+20, "900 K": 1e+21}, "seebeck_coefficient_at_that_power_factor_microvolt_per_K": {"300 K": -193, "600 K": -202, "900 K": -203}, "gap_of_these_bands_eV": 4.68}, "ground_state": {"method": "r²SCAN", "program": "dft", "energy_above_hull_meV_per_atom": 0, "magnetic_order": "none"}, "notes_on_the_results": {"notes": ["The electrons are so heavy that they may hop rather than move in bands, which the calculation assumes.", "The bands have a gap of 4.68 eV, against a gap of 4.69 eV without spin–orbit coupling.", "Within 0.3 eV of their bottom, the conduction bands have minima at Γ (one valley), at Γ (one valley, 0.04 eV higher) and at Γ (one valley, 0.10 eV higher)."]}, "run_times": {"this_property": ["r²SCAN+SOC single point with band energies, 2 runs (32 atoms, 3×3×3 k-mesh): 25 s (bands at 19 k-points) and 60 s (bands at 55 k-points) on 16 vCPUs (AMD EPYC).", "BoltzTraP2, band interpolation and Boltzmann transport (32 atoms, 22 bands, 42 irreducible k-points): 5 s on 4 vCPUs (AMD EPYC).", "BoltzTraP2, band interpolation and search for valleys (32 atoms, 22 bands, 42 irreducible k-points): 2 s on 4 vCPUs (AMD EPYC).", "Together these used 23 vCPU-minutes."]}}